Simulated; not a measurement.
{"formula": "C16H6O8Pb2", "space_group": "C2/m", "property": "Seebeck coefficient against doping and temperature", "of": {"carriers": "electrons"}, "method": {"name": "Boltzmann equation at a constant relaxation time, on HSE06's bands with spin–orbit coupling, as our own script fitted them to its levels and r²SCAN's", "program": "The DFT code and BoltzTraP2 26.3.1", "known_error": "In our only tests with gaps over 1 eV in r²SCAN, on three oxides and TiCoSb, whose gaps reach 2.2 eV, it fell short of all 14 measured coefficients, typically by a third. Our checks add no k-points between the lines that a note describes, so a value can occasionally be off by several times what they show, above all where many bands cross near an edge, as in a supercell."}, "notes": ["Each mass is that of one parabolic band with as many electrons and the same conductivity or Seebeck coefficient.", "While one sign of carrier conducts, the coefficient depends on how the relaxation time changes with energy, and not on its length. The second set of values has scattering in proportion to the density of states, which in doped crystals missed measurements by more, nearly always falling short, and sometimes had the wrong sign.", "The highest power factor is sought among the dopings of 10¹⁷ to 10²¹ per cm³ that give the coefficient the carriers' own sign, and leave the Fermi level within 0.5 eV of the gap.", "Doping only moves the Fermi level in the static crystal's bands, which is crude at 10²¹ per cm³. Phonon drag and polarons are left out, and whether the crystal can be so doped or so heated isn't calculated.", "The remaining notes are on the crystal's structure and ground state.", "The gap in r²SCAN+rVV10 is typically 20 to 30% too narrow, by our tests."], "caution": "Some of these results are doubtful; see the notes after them.", "values": {"net_doping_per_cm3": [1e+18, 1e+19, 1e+20, 1e+21], "seebeck_coefficient_microvolt_per_K": {"300 K": [-547, -349, -153, -42], "600 K": [-621, -423, -228, -79], "900 K": [-675, -476, -281, -109]}, "seebeck_coefficient_with_scattering_by_density_of_states_microvolt_per_K": {"300 K": [-537, -338, -139, 34], "600 K": [-583, -384, -184, 5], "900 K": [-620, -422, -223, -35]}, "seebeck_coefficient_by_axis_microvolt_per_K": {"best conducting": {"300 K": [-546, -348, -152, -36], "600 K": [-616, -418, -223, -67], "900 K": [-666, -467, -271, -96]}, "second": {"300 K": [-549, -350, -155, -46], "600 K": [-624, -426, -232, -81], "900 K": [-677, -479, -284, -109]}, "third": {"300 K": [null, null, null, -139], "600 K": [null, null, null, -218], "900 K": [-865, -666, -462, -230]}}, "conductivity_over_relaxation_time_1e18_per_ohm_m_s": {"300 K": [0.029, 0.29, 2.8, 18], "600 K": [0.025, 0.25, 2.4, 15], "900 K": [0.019, 0.19, 1.8, 13]}, "conductivity_over_relaxation_time_by_axis_1e18_per_ohm_m_s": {"best conducting": {"300 K": [0.063, 0.62, 6.1, 35], "600 K": [0.052, 0.52, 4.9, 30], "900 K": [0.038, 0.38, 3.7, 24]}, "second": {"300 K": [0.025, 0.25, 2.4, 16], "600 K": [0.022, 0.21, 2.1, 14], "900 K": [0.017, 0.17, 1.6, 12]}, "third": {"300 K": [null, null, null, 2.0], "600 K": [null, null, null, 2.3], "900 K": [0.0016, 0.016, 0.17, 2.6]}}, "fermi_level_above_the_conduction_band_bottom_eV": {"300 K": [-0.11, -0.05, 0.02, 0.2], "600 K": [-0.27, -0.15, -0.02, 0.17], "900 K": [-0.46, -0.28, -0.09, 0.14]}, "conductivity_mass_in_electron_masses": {"300 K": [0.96, 0.97, 0.99, 1.6], "600 K": [1.1, 1.1, 1.2, 1.8], "900 K": [1.5, 1.5, 1.6, 2.2]}, "seebeck_mass_in_electron_masses": {"300 K": [1.5, 1.5, 1.4, 1.4], "600 K": [1.3, 1.3, 1.3, 1.4], "900 K": [1.4, 1.4, 1.4, 1.3]}, "highest_power_factor_over_relaxation_time_1e10_W_per_m_K2_s": {"300 K": 6.7, "600 K": 14, "900 K": 19}, "doping_at_that_power_factor_per_cm3": {"300 K": 8e+19, "600 K": 2e+20, "900 K": 4e+20}, "seebeck_coefficient_at_that_power_factor_microvolt_per_K": {"300 K": -169, "600 K": -166, "900 K": -175}, "gap_of_these_bands_eV": 3.23}, "structure": {"cell": {"a": 9.13, "b": 18.686, "c": 4.608, "beta": 117.89}, "sites": [["Pb", "4g", 0, 0.2254, 0], ["H", "4i", 0.113, 0, 0.396], ["H", "8j", 0.0911, 0.3847, 0.7246], ["C", "4i", 0.1986, 0, 0.6556], ["C", "4i", 0.4344, 0, 0.3263], ["C", "8j", 0.1305, 0.4361, 0.8449], ["C", "8j", 0.1889, 0.1323, 0.6407], ["C", "8j", 0.2466, 0.4358, 0.1757], ["O", "8j", 0.1202, 0.1274, 0.3308], ["O", "8j", 0.2047, 0.1908, 0.7917]], "relaxed_in": "r²SCAN+rVV10", "starting_structure": "a measured one from the Crystallography Open Database"}, "ground_state": {"method": "r²SCAN+rVV10", "program": "dft", "energy_above_hull_meV_per_atom": 172, "magnetic_order": "none"}, "notes_on_the_results": {"notes": ["The bands are r²SCAN's, corrected by a fit to HSE06's own levels at 37 k-points. Near the edges the fit misses a point that is left out of it by about 2 meV, on average.", "The bands have a gap of 3.23 eV, against a gap of 2.64 eV in r²SCAN with spin–orbit coupling.", "Within 0.3 eV of their bottom, the conduction bands have minima at the zone-boundary point k = (0.5, 0.5, −0.5) (one valley) and at the zone-boundary point k = (0, 1, 0) (one valley, 0.15 eV higher). Here k is in the reciprocal axes of the conventional cell. Valleys with a barrier of under 15 meV between them count as one. Where two bands cross, the interpolation can make the crossing look like a valley.", "The sums count the calculated bands' states within 1.2 eV of the band edges, with BoltzTraP2's limit on the Fermi function's argument (fd._FD_XMAX) set to 60. For the second set, our script finds the mean squared velocity at each energy in bins of 0.005 meV, on up to eight randomly shifted k-meshes.", "BoltzTraP2 interpolated the bands from 460 k-points that symmetry leaves distinct, and misses further points near the edges by about 1 meV. The crystal's lattice planes lie up to 9.3 Å apart, so each k-point near a band edge was put on a line of 12 across the zone, at right angles to those planes. As a check, the sums were repeated with lines of half as many, and with a Fourier series that is smoother from one line to the next, each time with other random shifts. That changes the given tables of Seebeck coefficients and conductivities by 1% or less, with a coefficient's size taken as at least 86 μV/K and at most 500. The values along an axis are null wherever it conducts under 2% as well as the best, since the fit's errors of a few meV can exceed the bands' own dispersion along it.", "The values without an axis are for grains of all orientations side by side. In so low a symmetry the axes are the conductivity's principal ones, which are found anew at each doping and temperature. It can conduct under 5% as well along the third as it does at best, so the coefficient there is of little use."]}, "run_times": {"this_property": ["r²SCAN single point (32 atoms, 36 k-points): 16 s on 4 vCPUs (AMD EPYC).", "r²SCAN single point (32 atoms, 120 k-points): 10 s on 16 vCPUs (AMD EPYC).", "r²SCAN single point with band energies, 3 runs (32 atoms, 36 k-points): from 9 s (bands at 33 k-points) to 14 s (bands at 99 k-points) on 16 vCPUs (AMD EPYC), summing to 32 s.", "r²SCAN+SOC single point with band energies, 6 runs (32 atoms, 36 k-points): from 15 s (bands at 7 k-points) to 46 s (bands at 67 k-points) on 16 vCPUs (AMD EPYC), summing to 3.5 min.", "Gaussian-process model of a hybrid's correction to the bands, 3 runs: 1 s each on 4 vCPUs (Intel Xeon), summing to 3 s.", "HSE06+SOC single point with band energies, 2 runs (32 atoms, 12 k-points, light settings): 2.4 min (bands at 12 k-points) and 2.7 min (bands at 18 k-points) on 16 vCPUs (AMD EPYC).", "r²SCAN+SOC single point with band energies, 3 runs (32 atoms, 36 k-points, bands at 71 k-points): 86 s to 2.3 min each on 16 vCPUs (Intel Xeon), summing to 5.3 min.", "BoltzTraP2, band interpolation and Boltzmann transport, 3 runs (32 atoms, 8 bands): from 9 s (460 irreducible k-points) to 13 s (312 irreducible k-points) on 4 vCPUs, summing to 33 s.", "BoltzTraP2, band interpolation and search for valleys (32 atoms, 8 bands, 253 irreducible k-points): 4 s on 4 vCPUs (Intel Xeon).", "Together these used 3.9 vCPU-hours."]}}